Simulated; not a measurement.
{"formula": "CeP", "space_group": "Fm-3m", "property": "magnetic ground state among collinear orders", "method": {"name": "r²SCAN+rVV10", "program": "dft", "known_error": "On compounds of Ce, Yb and the actinides in our tests, it told rightly whether a magnet has a net moment or is an antiferromagnet in 29 of 41, and gave moments to 30 of 43 that have no magnetic order."}, "notes": ["The moments are spins alone, and a site's is that within a sphere whose radius is about 0.4 of its atom's shortest bond.", "The polarisation is averaged over about 0.1 eV.", "r²SCAN leaves the 4f electron of trivalent Ce at the Fermi level, which can make an insulator a metal. A partly filled 4f shell has several states in r²SCAN, and a calculation can end in one that is up to 0.1 eV per atom above the lowest.", "r²SCAN+rVV10 can give a metal moments that are too large, or that the real one lacks, and can choose the wrong order.", "The moment on Ce is the spin alone, without the orbital moment, which opposes the spin and is usually larger."], "caution": "Some of these results are doubtful; see the notes after them.", "values": {"magnetic_order": "ferromagnetic", "kind_of_order_is_decided_in_this_method": false, "net_moment_μB_per_formula_unit": 0.88, "magnetisation_T": 0.2, "site_moments_μB": {"Ce": 0.84}, "spin_polarisation_at_fermi_level_percent": 86, "list_of_orders": [{"order": "parallel spins", "energy_meV_per_magnetic_atom": 0}, {"order": "spins opposed in half of the Ce–Ce pairs at 4.17 Å and all at 5.89 Å", "energy_meV_per_magnetic_atom": 1.9}, {"order": "spins opposed in 2/3 of the Ce–Ce pairs at 4.17 Å and 1/3 at 5.89 Å", "energy_meV_per_magnetic_atom": 3.3}, {"order": "spins opposed in 2/3 of the Ce–Ce pairs at 4.17 Å and none at 5.89 Å", "energy_meV_per_magnetic_atom": 4.4}]}, "measured": ["The measured magnetic order is antiferromagnetic, with ferromagnetic planes that alternate along a cubic axis, at low temperature (quoted by the report “Magnetic phase diagram determination of CeP by resonant X-ray diffraction”).", "The measured ordered moment of its Ce atoms is 0.8 μB, at a low temperature (quoted by Collins et al., arXiv:cond-mat/0002107, 2000). In Ce the orbital moment opposes the spin and is often the larger, so the measured moment can't be compared with a calculated spin, and any nearness of the two is chance.", "A real order can be non-collinear, or repeat over a longer distance than any of the few arrangements that are calculated.", "An ordered moment that is measured by neutrons includes the orbital part, and in an antiferromagnet is lowered by zero-point fluctuations of the spins, while a calculated one is the spin within a sphere.", "Measured: ordered moment 0.81 μB (for Ce).", "Measured: ordered moment 0.8 μB (for Ce)."], "structure": {"cell": {"a": 5.895}, "sites": [["Ce", "4a", 0, 0, 0], ["P", "4b", 0.5, 0.5, 0.5]], "relaxed_in": "r²SCAN+rVV10", "starting_structure": "a measured one from the Crystallography Open Database"}, "ground_state": {"method": "r²SCAN+rVV10", "program": "dft", "energy_above_hull_meV_per_atom": 0}, "notes_on_the_results": {"notes": ["By their coarse meshes of k-points, the list's energies can be several meV off.", "The magnetic order is undecided, since the lowest states are too close to rank with confidence. One of them has opposed spins and no net moment, and the values are for another.", "This is the lowest state found from five collinear starts. The list's distances and energies, per Ce, are from rougher runs with fewer k-points, on the structure relaxed from parallel spins. With the two compared states relaxed and with the full k-points, the best other state lies 1.7 meV per Ce higher. The list leaves out the state without moments, which lies at +220."]}}